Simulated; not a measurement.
{"formula": "CrMn2GeC", "space_group": "I4/mcm", "property": "surface energy and work function", "of": {"face": "(1 1 0)", "terminations": ["Mn2Ge2, with Mn at 1.36 Å beneath it as cut", "Mn, with Cr2C2 at 0.52 Å beneath it as cut"]}, "method": {"name": "r²SCAN on a slab", "program": "dft", "known_error": "In our r²SCAN tests on four faces of Fe and Ni, work functions were 0.25 to 1.0 eV too low, and Fe's mean surface energy matched measurement; other magnets' are untested."}, "notes": ["The slab was started in the crystal's magnetic order, and no other was tried at the face.", "The surface stress is rough: in our test on one face of a metal, it went from 0.8 to 1.9 N/m with the mesh and the thickness.", "The moments are sizes, for each element's outermost atoms, however deep those lie. Each is within a sphere whose radius is about 0.4 of its atom's shortest bond, so a change in that bond at the face changes the value by that alone.", "The slab's two sides differ, so its energy and stress are their means, and any pair of numbers is in the order of the terminations.", "The slab is bare and stoichiometric. A learned potential (PET-OMat) chose its cut and starting positions, from which r²SCAN relaxed it, with its middle held. A reconstruction may have been missed, and no other thickness was tried.", "The remaining notes are on the crystal's structure and ground state.", "r²SCAN puts the magnetic metals Cr, Fe and Co too low in energy beside many of their compounds, so one that has been made can seem unstable, most of all where that element is among its competing phases.", "r²SCAN can give a metal moments that are too large, or that the real one lacks, and can choose the wrong order."], "caution": "The crystal's structure or ground state is in some doubt; see the notes after the results.", "values": {"mean_surface_energy_J_per_m2": 1.42, "work_function_eV": [4.2, 4.42], "mean_tensile_surface_stress_averaged_over_directions_N_per_m": 1.9, "outer_atoms_move_out_from_slab_middle_A": [{"Mn": 0.11, "Ge": {"least": -0.06, "greatest": 0.13}}, {"Mn": -0.1}], "moment_within_spheres_of_topmost_atoms_μB": [{"Mn": 3.47, "Cr": 2.3}, {"Mn": 3.24, "Cr": 2.7}], "their_moment_within_spheres_in_the_crystal_μB": [{"Mn": 2.32, "Cr": 2.39}, {"Mn": 2.32, "Cr": 2.39}]}, "structure": {"cell": {"a": 5.322, "c": 8.374}, "sites": [["Cr", "4a", 0, 0, 0.25], ["Mn", "8h", 0.1808, 0.6808, 0], ["Ge", "4b", 0, 0.5, 0.25], ["C", "4c", 0, 0, 0]], "relaxed_in": "r²SCAN", "starting_structure": "a calculated one, made by putting other elements into a structure from the Materials Project or the Crystallography Open Database and relaxing it with the learned potential PET-OMat", "slab": {"atoms": 60, "thickness_A": 11.3, "surface_cell": {"a": 7.53, "b": 8.37, "gamma": 90.0}}}, "ground_state": {"method": "r²SCAN", "program": "dft", "energy_above_hull_meV_per_atom": 60, "magnetic_order": "antiferromagnetic"}, "notes_on_the_results": {"notes": ["The cut breaks 15.9 Mn–Mn (2.72 to 2.76 Å), 12.7 Cr–Ge (2.66 Å), 12.7 Cr–Mn (2.83 to 2.90 Å), 6.3 Mn–C (1.96 Å) and 6.3 Mn–Ge (2.48 to 2.51 Å) bonds per nm², for the two new faces together.", "The remaining notes are on the crystal's structure and ground state.", "In its magnetic order, a distortion shifts atoms by up to 0.07 Å, which is averaged out in the structure that is given."]}, "run_times": {"this_property": ["The learned potential PET-OMat, first guess at the structure, which DFT may not use (20 atoms): 7 s on 4 vCPUs (AMD EPYC).", "The learned potential PET-OMat, screening and relaxations of candidate slabs, 4 runs: from 53 s (at most 96 atoms, 1 face) to 1.9 min (at most 96 atoms, 6 faces) on 16 vCPUs, summing to 5.5 min.", "r²SCAN relaxation in a fixed cell, 4 runs (spin-polarised, cell with vacuum): from 2.4 min (40 atoms, 49 k-points, 7 steps) to 33 min (60 atoms, 28 k-points, 25 steps) on 16 vCPUs (Intel Xeon), summing to 53 min.", "r²SCAN single point, 7 runs (spin-polarised): from 56 s (20 atoms, 968 k-points) to 8.7 min (60 atoms, 66 k-points, cell with vacuum) on 16 vCPUs (Intel Xeon), summing to 30 min.", "Together these used 23 vCPU-hours.", "These runs were for 4 cuts of its faces together."]}}